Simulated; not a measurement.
{"formula": "Al5O8", "space_group": "P6_3mc", "property": "surface energy and work function", "of": {"face": "(0 0 0 1)", "terminations": ["Al, with 3 O at 0.52 Å beneath it as cut", "Al, with 4 O at 1.02 Å beneath it as cut"]}, "method": {"name": "r²SCAN on a slab", "program": "dft", "known_error": "In our r²SCAN tests on four faces of Fe and Ni, work functions were 0.25 to 1.0 eV too low, and Fe's mean surface energy matched measurement; other magnets' are untested."}, "notes": ["The slab was started in the crystal's magnetic order, and no other was tried at the face.", "The surface stress is rough: in our test on one face of a metal, it went from 0.8 to 1.9 N/m with the mesh and the thickness.", "The cut breaks 15.0 Al–O (1.81 to 1.97 Å) bonds per nm², for the two new faces together.", "The slab's two sides differ, so its energy and stress are their means, and any pair of numbers is in the order of the terminations.", "The slab is bare and stoichiometric. A learned potential (PET-OMat) chose its cut and starting positions, from which r²SCAN relaxed it, with its middle held. A reconstruction may have been missed, and no other thickness was tried.", "The remaining notes are on the crystal's structure and ground state.", "r²SCAN can give a metal moments that are too large, or that the real one lacks, and can choose the wrong order."], "caution": "Some of these results are doubtful; see the notes after them.", "structure": {"cell": {"a": 5.541, "c": 8.939}, "sites": [["Al", "2b", "1/3", "2/3", 0], ["Al", "2b", "1/3", "2/3", 0.4127], ["Al", "6c", 0.1617, 0.8383, 0.688], ["O", "2a", 0, 0, 0.087], ["O", "2b", "1/3", "2/3", 0.7978], ["O", "6c", 0.1714, 0.8286, 0.2995], ["O", "6c", 0.4876, 0.5124, 0.5585]], "relaxed_in": "r²SCAN", "starting_structure": "a calculated one from the Alexandria database", "slab": {"atoms": 52, "thickness_A": 17.9, "surface_cell": {"a": 5.54, "b": 5.54, "gamma": 120.0}}}, "values": {"mean_surface_energy_J_per_m2": 1.45, "work_function_eV": [8.56, 6.24], "mean_tensile_surface_stress_averaged_over_directions_N_per_m": -4.8, "outer_atoms_move_out_from_slab_middle_A": [{"Al": -1.1}, {"Al": -0.59}]}, "ground_state": {"method": "r²SCAN", "program": "dft", "energy_above_hull_meV_per_atom": 111, "magnetic_order": "ferromagnetic", "kind_of_order_is_decided_in_this_method": false}, "notes_on_the_results": {"notes": ["Relaxing moves Al atoms by up to 1.1 Å, so the values are of a face that has rearranged, and may no longer end as it was cut.", "The crystal itself has a stress across the face that comes to 0.4 N/m, so the surface stress may be off by about as much.", "The remaining notes are on the crystal's structure and ground state.", "The magnetic order is undecided, since the lowest states are too close to rank with confidence.", "The ground state's Fermi level lies about 0.3 eV below a gap of about 5.9 eV, with 2 holes between them for every 26 atoms. The crystal's carriers and moments are those of holes in its anions' p bands. A functional without exact exchange spreads such holes too far, and so can a hybrid on the same symmetric structure. A real crystal would probably trap them, on single anions or in bonds between two, and not be a magnetic metal."]}, "run_times": {"this_property": ["The learned potential PET-OMat, first guess at the structure, which DFT may not use (26 atoms): 9 s on 4 vCPUs (AMD EPYC).", "The learned potential PET-OMat, screening and relaxations of candidate slabs, 4 runs: from 53 s (at most 96 atoms, 1 face) to 9.1 min (at most 200 atoms, 10 faces) on 16 vCPUs (AMD EPYC), summing to 15 min.", "r²SCAN relaxation in a fixed cell, 3 runs (spin-polarised, cell with vacuum): from 66 s (52 atoms, 49 k-points, 6 steps) to 8.9 min (130 atoms, 21 k-points, 8 steps) on 16 vCPUs (AMD EPYC), summing to 13 min.", "r²SCAN single point, 6 runs (spin-polarised): from 24 s (26 atoms, 800 k-points) to 10 min (130 atoms, 40 k-points, cell with vacuum) on 16 vCPUs (AMD EPYC), summing to 18 min.", "Together these used 12 vCPU-hours.", "These runs were for 3 cuts of its faces together."]}}